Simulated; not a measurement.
{"formula": "Ta6W5Mn", "space_group": "Immm", "property": "orbital make-up of the electronic states", "method": {"name": "r²SCAN, with Löwdin's projections of the states", "program": "our DFT code", "known_error": "In our tests on 61 crystals, our DFT code and VASP agreed within 0.05 eV on a centre and 1 point on a share nine times in ten, but another choice of orbitals often changes a share by 10 to 60% of itself, and typically moves a centre by 0.1 eV, or by 0.3 for an early metal's d and 0.7 for a metal's p."}, "notes": ["Our DFT code projects the states on free atoms' orbitals, made orthogonal by Löwdin's method, and our own script averages over energy, so counts and shares are approximate.", "A shell's centre is the mean energy of the middle 80% of its filled states, over all its element's atoms, and its marks are the means around their 10% and 90% points. Its count includes its share of the bonds, so a formally empty shell has one too.", "Energies are from the Fermi level, and states are counted down to −12 eV, or −17 for Ta 5d and W 5d. A shell may have gaps between its marks, so its centre is a mean and needn't be a level. Weight in a distant band can pull a mark far out, and the centre too.", "Densities of states are of both spins, and are converged to about 5%, except beside narrow peaks and in dips. Those at the Fermi level are averaged over about 0.1 eV, so beside a steep edge they take in its tail.", "The rest of the states lies in shells that aren't named, such as most elements' outer s, or in no orbital, as between the atoms. Most metals' empty p shells aren't projected on, so their neighbours' counts and shares take in part of that weight.", "These states are calculated without spin–orbit coupling, which would split Ta 5d and W 5d.", "The remaining notes are on the crystal's structure and ground state.", "r²SCAN can give a metal moments that are too large, or that the real one lacks, and can choose the wrong order."], "values": {"filled_shells": {"Ta 5d": {"electrons_per_atom": 4.0, "centre_eV": -2.25, "lower_mark_eV": -4.4, "upper_mark_eV": -0.6}, "W 5d": {"electrons_per_atom": 5.1, "centre_eV": -2.12, "lower_mark_eV": -4.3, "upper_mark_eV": -0.6}, "Mn 3d": {"electrons_per_atom": 5.6, "centre_eV": -2.38, "lower_mark_eV": -3.8, "upper_mark_eV": -0.6}}, "states_at_the_fermi_level_per_eV_per_atom": 0.67, "mean_states_per_eV_per_atom_in_ranges_from_the_fermi_level": {"−1.5 to 0 eV": 1.18, "−0.3 to 0 eV": 0.75, "0 to 0.3 eV": 0.52, "0 to 1.5 eV": 0.48}, "shares_at_the_fermi_level_percent": {"Ta 5d": 35, "W 5d": 34, "Mn 3d": 15, "the rest": 16}, "states_at_the_fermi_level_per_eV_per_atom_of_its_element": {"Ta 5d": 0.47, "W 5d": 0.54, "Mn 3d": 1.22}}, "structure": {"cell": {"a": 4.543, "b": 6.425, "c": 13.656}, "sites": [["Ta", "4g", 0, 0.2477, 0], ["Ta", "8l", 0, 0.251, 0.3329], ["W", "2b", 0, 0.5, 0.5], ["W", "4i", 0, 0, 0.1668], ["W", "4j", 0.5, 0, 0.3362], ["Mn", "2c", 0.5, 0.5, 0]], "relaxed_in": "r²SCAN", "starting_structure": "a calculated one from the Alexandria database"}, "ground_state": {"method": "r²SCAN", "program": "our DFT code", "energy_above_hull_meV_per_atom": 39, "magnetic_order": "antiferromagnetic"}, "notes_on_the_results": {"notes": ["Within 1.5 eV of the Fermi level the density of states, per eV and atom and averaged over about 0.1 eV, is highest (1.52) at −0.90 eV. It stays above half of that from −2.78 to −0.18 eV, which reaches beyond those 1.5 eV. Within 1.5 eV of the Fermi level it is lowest (0.24) at +1.25 eV."]}, "run_times": {"this_property": ["Our DFT code, r²SCAN single point with density of states (24 atoms, 144 k-points, 1,152-point k-mesh for the density of states, spin-polarised): 4.1 min on 16 vCPUs (AMD EPYC)."]}}